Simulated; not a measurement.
{"formula": "YZn3Mn4O12", "space_group": "Im-3", "property": "orbital make-up of the electronic states", "method": {"name": "r²SCAN+U (U = 1.7 eV on Mn), with Löwdin's projections of the states", "program": "our DFT code", "known_error": "In our tests on eleven compounds of Cr to Ni, VASP's U, which acts on other orbitals than our DFT code's, gave the d states 1 to 9 points more of the valence edge, in one made the lowest empty state another band's, and moved the d states' centre up by up to 0.4 eV and the anion's p down by up to 0.6 in the five where those were compared, while another choice of orbitals often changes a share by 10 to 60% of itself."}, "notes": ["Our DFT code projects the states on free atoms' orbitals, made orthogonal by Löwdin's method, and our own script averages over energy, so counts and shares are approximate.", "A shell's centre is the mean energy of the middle 80% of its filled states, over all its element's atoms, and its marks are the means around their 10% and 90% points. Its count includes its share of the bonds, so a formally empty shell has one too.", "What a shell has below the lowest energy that is counted, as in the 2s bands of N, O and F, is left out, so its count can be short.", "In our tests against measurement (in arXiv:1505.05245 and arXiv:2007.11150), r²SCAN put the d states of Zn and Cd 1.6 to 3.2 eV too high.", "Energies are from the Fermi level, and states are counted down to −12 eV, or −17 for Zn 3d. A shell may have gaps between its marks, so its centre is a mean and needn't be a level. Weight in a distant band can pull a mark far out, and the centre too.", "The U lowers the filled states of the shell that it acts on and raises the empty ones, so these figures depend on its size.", "Densities of states are of both spins, and are converged to about 5%, except beside narrow peaks and in dips. Those at the Fermi level are averaged over about 0.1 eV, so beside a steep edge they take in its tail.", "The rest of the states lies in shells that aren't named, such as most elements' outer s, or in no orbital, as between the atoms. Most metals' empty p shells aren't projected on, so their neighbours' counts and shares take in part of that weight.", "The d shell of Y is wide enough to take in part of the neighbours' states, so its weight in the filled states and at the Fermi level can be too high.", "The remaining notes are on the crystal's structure and ground state.", "r²SCAN+U can choose the wrong magnetic order, or give one to a crystal that really has none."], "caution": "The crystal's structure or ground state is in some doubt; see the notes after the results.", "structure": {"cell": {"a": 7.313}, "sites": [["Y", "2a", 0, 0, 0], ["Zn", "6b", 0, 0.5, 0.5], ["Mn", "8c", 0.25, 0.25, 0.25], ["O", "24g", 0, 0.183, 0.2951]], "relaxed_in": "r²SCAN+U (U = 1.7 eV on Mn)", "starting_structure": "a calculated one from the Open Quantum Materials Database"}, "values": {"filled_shells": {"Y 4d": {"electrons_per_atom": 1.1, "centre_eV": -4.21, "lower_mark_eV": -7.1, "upper_mark_eV": -2.1}, "Zn 3d": {"electrons_per_atom": 9.9, "centre_eV": -5.92, "lower_mark_eV": -6.9, "upper_mark_eV": -4.0}, "Mn 3d": {"electrons_per_atom": 4.8, "centre_eV": -4.94, "lower_mark_eV": -7.2, "upper_mark_eV": -2.0}, "O 2p": {"electrons_per_atom": 5.1, "centre_eV": -4.15, "lower_mark_eV": -6.9, "upper_mark_eV": -1.8}}, "states_at_the_fermi_level_per_eV_per_atom": 0.1, "mean_states_per_eV_per_atom_in_ranges_from_the_fermi_level": {"−1.5 to 0 eV": 0.18, "−0.3 to 0 eV": 0.1, "0 to 0.3 eV": 0.11, "0 to 1.5 eV": 0.12}, "shares_at_the_fermi_level_percent": {"Mn 3d": 55, "O 2p": 35, "Zn 3d": 1, "the rest": 9}, "states_at_the_fermi_level_per_eV_per_atom_of_its_element": {"Y 4d": 0.002, "Zn 3d": 0.004, "Mn 3d": 0.29, "O 2p": 0.061}}, "ground_state": {"method": "r²SCAN+U", "program": "our DFT code", "energy_above_hull_meV_per_atom": 89, "magnetic_order": "ferromagnetic"}, "notes_on_the_results": {"notes": ["Within 1.5 eV of the Fermi level the density of states, per eV and atom and averaged over about 0.1 eV, is highest (0.55) at −1.40 eV. Unaveraged, it is under 0.002, as in a gap or a very light band, from about −0.98 to −0.73 eV.", "The remaining notes are on the crystal's structure and ground state.", "The electrons with a U may settle in several states, and this is the lowest that a search found in this cell.", "The crystal comes out as a metal with its U, which suits insulators: a U favours moments, and an order of charges or orbitals that would open a gap can be missed."]}, "run_times": {"this_property": ["Our DFT code, r²SCAN+U single point with density of states (20 atoms, 7×7×7 k-mesh, 13×13×13 k-mesh for the density of states, spin-polarised): 34 s on 16 vCPUs (AMD EPYC)."]}}